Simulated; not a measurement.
{"formula": "Ba3CrTi2O9", "space_group": "C2/m", "property": "effective masses", "method": {"name": "r²SCAN+U without spin–orbit coupling or phonons, as the bare bands' conductivity masses, averaged over each edge's carriers at 300 K", "program": "The DFT code and BoltzTraP2 26.3.1"}, "notes": ["A carrier's mass is the harmonic mean over directions.", "The distance to the next band is the least at one k-point, among the states within 0.1 eV of the edge.", "The moments are held in their order, which a real crystal may have lost at 300 K. Another order, even of nearly the same energy, can halve or double a heavy mass.", "Values are capped at 50 mₑ. A heavier mass is only rough, and the interpolation's noise can make it far too light.", "These masses can depend strongly on the U, and with the same U two codes differed by a quarter in one of our tests. Real carriers in such a crystal may hop as small polarons, which are left out.", "The remaining notes are on the crystal's structure and ground state.", "r²SCAN+U can choose the wrong magnetic order, or give one to a crystal that really has none.", "With a U, an order of the d orbitals can distort a crystal far more than it really does."], "caution": "Some of these results are doubtful; see the notes after them.", "structure": {"cell": {"a": 9.765, "b": 5.601, "c": 6.883, "beta": 90.5}, "sites": [["Ba", "2a", 0, 0, 0], ["Ba", "4i", 0.3336, 0, 0.6647], ["Cr", "2c", 0, 0, 0.5], ["Ti", "4i", 0.3311, 0, 0.168], ["O", "2b", 0, 0.5, 0], ["O", "4e", 0.25, 0.25, 0], ["O", "4i", 0.1705, 0, 0.3314], ["O", "8j", 0.0802, 0.2438, 0.6626]], "relaxed_in": "r²SCAN+U (U = 1 eV on Cr and 1.4 eV on Ti)", "starting_structure": "a calculated one from the Alexandria database"}, "values": {"electron_mass_mₑ": 0.95, "electron_masses_by_direction_mₑ": {"along b": 0.56, "at 20° from [101]": 0.73, "along [10−1]": "over 50"}, "electron_density_of_states_mass_mₑ": 2.2, "effective_density_of_conduction_states_at_300_K_per_cm3": 7.9e+19, "distance_to_the_next_conduction_band_of_its_spin_eV": 1.31, "hole_mass_mₑ": 5.0, "hole_masses_by_direction_mₑ": {"at 2° from [10−1]": 3.3, "along b": 6.0, "at 17° from [101]": 7.7}, "hole_density_of_states_mass_mₑ": 6.4, "effective_density_of_valence_states_at_300_K_per_cm3": 4e+20, "distance_to_the_next_valence_band_of_its_spin_eV": 0.0}, "ground_state": {"method": "r²SCAN+U", "program": "dft", "energy_above_hull_meV_per_atom": 42, "magnetic_order": "antiferromagnetic"}, "notes_on_the_results": {"notes": ["Electrons: 0.56 mₑ along b, 0.73 at 20° from [101] and 1600 along [10−1], with a harmonic mean of 0.95. Their density-of-states mass, with all bands and valleys, is 2.15 mₑ. At the edge's own wavevector, the next band of its spin lies 1.31 eV higher. Among the states within 0.1 eV of the edge, that vertical distance is no smaller.", "HSE06 puts a band edge in another valley, so the masses may differ from these.", "The gap of these bands, 0.45 eV, is well under HSE06's, 1.72, but HSE06 can overstate the gaps of such compounds, so either may be the nearer.", "The real crystal may be a metal, without these band edges.", "The magnetic cell is twice as large as the crystal's primitive cell. That folds the bands, so the next band can be the same one, brought from another wavevector.", "The remaining notes are on the crystal's structure and ground state.", "The crystal's structure is within 0.1 Å of space group P-3m1.", "The crystal's relaxation began in space group P-3m1 with 15 atoms in the primitive cell, and didn't keep that symmetry.", "In our tests on oxides of tetravalent or pentavalent Cr, so narrow a gap in r²SCAN with a U was typically a quarter of HSE06's. So it may be several times too narrow, though the only one that we could set against measurement was too wide."], "on_the_method": {"known_error": "We have no test on magnets or on bands as narrow as its holes', whose masses depend strongly on the functional and the U, and whose real carriers often hop as small polarons."}}, "run_times": {"this_property": ["r²SCAN+U single point with band energies, 6 runs (30 atoms, 240 k-points, spin-polarised): from 59 s (bands at 1 k-point) to 3.2 min (bands at 320 k-points) on 16 vCPUs (AMD EPYC), summing to 14 min.", "BoltzTraP2, band interpolation and Boltzmann transport (30 atoms, 14 bands, 543 irreducible k-points): 9 s on 4 vCPUs (AMD EPYC).", "Together these used 3.7 vCPU-hours."]}}